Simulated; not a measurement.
{"formula": "YVMnGe2", "space_group": "I-4m2", "property": "magnetic ground state among collinear orders", "method": {"name": "r²SCAN", "program": "dft", "known_error": "On metals of V to Ni other than oxides and halides in our tests, it told rightly whether a magnet has a net moment or is an antiferromagnet in 82 of 96, made strong magnets' net moments 14% too large on average, and gave moments to 13 of 22 that have no magnetic order. Its competing phases and elements may have used any of our builds. Put on one zero, their energies agreed within 0.13 meV per atom in nine of ten, but about one magnetic run in fifty ended in another state."}, "notes": ["The moments are spins alone, and a site's is that within a sphere whose radius is about 0.4 of its atom's shortest bond.", "Moments that are too large can reverse the polarisation's sign, as they do in iron.", "In our tests r²SCAN made most magnetic metals' net moments too large, a few by over half. A weak moment can be several times too large, and even a large one may not be real."], "caution": "Some of these results are doubtful; see the notes after them.", "structure": {"cell": {"a": 4.025, "c": 11.103}, "sites": [["Y", "2a", 0, 0, 0], ["V", "2c", 0, 0.5, 0.25], ["Mn", "2d", 0, 0.5, 0.75], ["Ge", "4e", 0, 0, 0.3879]], "relaxed_in": "r²SCAN", "starting_structure": "a calculated one from the Alexandria database"}, "values": {"magnetic_order": "ferrimagnetic", "kind_of_order_is_decided_in_this_method": true, "net_moment_μB_per_formula_unit": 0.83, "magnetisation_T": 0.11, "site_moments_μB": {"Y": -0.11, "V": -1.96, "Mn": 3.4}, "spin_polarisation_at_fermi_level_percent": -55, "list_of_orders": [{"order": "the ground state's order (spins opposed in all of the Mn–V pairs at 2.85 Å and all at 5.55 Å)", "energy_meV_per_magnetic_atom": 0}, {"order": "spins opposed in all of the Mn–V pairs at 2.85 Å and none at 5.55 Å", "energy_meV_per_magnetic_atom": 70}, {"order": "spins opposed in half of the Mn–V pairs at 2.85 Å and none at 5.55 Å", "energy_meV_per_magnetic_atom": 139}, {"order": "spins opposed in half of the Mn–V pairs at 2.85 Å and half at 5.55 Å", "energy_meV_per_magnetic_atom": 184}]}, "ground_state": {"method": "r²SCAN", "program": "dft", "energy_above_hull_meV_per_atom": 0}, "notes_on_the_results": {"notes": ["By their coarse meshes of k-points, the list's energies can be several meV off.", "The polarisation is averaged over about 0.1 eV, and is negative since it favours the minority spin.", "Spins are opposed in all of the Mn–V pairs at 2.85 Å and in none of the Mn–Mn pairs at 4.02 Å.", "This is the lowest state found from nine collinear starts. The list's distances and energies, per V or Mn atom, are from rougher runs with fewer k-points, on the structure relaxed from parallel spins. Some spins of a parallel start turned over by themselves, so there is no relaxed parallel state to compare with. The list leaves out further states, from +189 up."]}}